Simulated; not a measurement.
{"formula": "Zr3NiAl2C", "space_group": "Fd-3m", "property": "relaxed structure and formation energy", "method": {"name": "r²SCAN", "program": "dft", "known_error": "On alloys and other crystals with few anions or none in our tests, it missed measured formation enthalpies by 0.05 eV per atom and volumes by 1.5% on average. Its competing phases and elements may have used any of our builds. Put on one zero, their energies agreed within 0.13 meV per atom in nine of ten, but about one magnetic run in fifty ended in another state."}, "notes": ["A learned potential took the relaxation's first steps, and DFT finished it. No distortion of lower symmetry was looked for, except any that an order of spins or orbitals brings, so the crystal may be unstable against one.", "The hull is built from a list of measured and predicted phases of these elements, in the same method. Most of those were relaxed by a learned potential and then loosely by DFT, which in a few left the potential's cell as it was.", "In our tests the cohesive energies of 22 transition metals missed by 0.4 eV per atom on average, and a compound carries its elements' errors in proportion.", "The states at the Fermi level are averaged over about 0.1 eV.", "Our list of phases has no other structure of this formula, so none was compared."], "values": {"formation_energy_eV_per_atom": -0.767, "energy_above_hull_meV_per_atom": 0, "cohesive_energy_eV_per_atom": 5.98, "band_gap_eV": 0.0, "states_at_fermi_level_per_eV_per_atom": 0.46, "unenhanced_sommerfeld_coefficient_mJ_per_K2_per_mol_of_atoms": 1.09, "density_g_per_cm3": 5.95, "volume_Å3_per_atom": 15.89, "magnetic_order": "none", "dimensions_of_bonding": 3, "is_polar": false, "nearest_neighbours_Å": {"Zr–C": 2.3, "Ni–Al": 2.59}, "neighbours": {"Zr": "2 C at 2.30 Å (137° apart), 4 Al (2 at 2.95 and 2 at 3.07 Å), 2 Ni at 3.07 Å and 8 Zr (4 at 3.18 and 4 at 3.32 Å)", "Ni": "6 Al at 2.59 Å and 6 Zr at 3.07 Å [icosahedron]", "Al": "3 Ni at 2.59 Å, 3 Al at 2.69 Å and 6 Zr (3 at 2.95 and 3 at 3.07 Å) [icosahedron]", "C": "6 Zr at 2.30 Å [CZr₆ octahedron]"}, "lowest_mixture_of_other_formulas": [{"formula": "ZrNiAl", "space_group": "P-62m", "share_of_atoms": 0.429, "formation_energy_eV_per_atom": -0.677, "structure_is_from": "the Materials Project"}, {"formula": "Zr6C5", "space_group": "C2/m", "share_of_atoms": 0.314, "formation_energy_eV_per_atom": -0.975, "structure_is_from": "Alexandria"}, {"formula": "Zr6Al7", "space_group": "R-3m", "share_of_atoms": 0.223, "formation_energy_eV_per_atom": -0.558, "structure_is_by_analogy": true}, {"formula": "ZrAl2", "space_group": "P6_3/mmc", "share_of_atoms": 0.034, "formation_energy_eV_per_atom": -0.607, "structure_is_from": "the Materials Project"}], "energy_above_that_mixture_meV_per_atom": -25}, "structure": {"origin_choice": 2, "cell": {"a": 12.118}, "sites": [["Zr", "48f", 0.4312, 0.125, 0.125], ["Ni", "16c", 0, 0, 0], ["Al", "32e", 0.2035, 0.2035, 0.2035], ["C", "16d", 0.5, 0.5, 0.5]], "relaxed_in": "r²SCAN", "before_relaxation": {"source": "a guess, made by putting other elements into another crystal's structure, and relaxing or resizing it with learned potentials", "space_group": "Fd-3m", "origin_choice": 2, "cell": {"a": 12.129}, "sites": [["Zr", "48f", 0.432, 0.125, 0.125], ["Ni", "16c", 0, 0, 0], ["Al", "32e", 0.204, 0.204, 0.204], ["C", "16d", 0.5, 0.5, 0.5]]}}, "notes_on_the_results": {"notes": ["The formation energy is relative to ω-Zr (lower in r²SCAN than its usual form), ferromagnetic fcc Ni, fcc Al and graphite.", "The relaxed crystal is itself among the listed phases, one built by analogy with a form of Ti₃NiAl₂C.", "No lower state came from starting with parallel or opposed spins."]}, "run_times": {"relaxation_and_ground_state": ["The learned potential PET-OMat, first guess at the structure, which DFT may not use (28 atoms): 7 s on 4 vCPUs (AMD EPYC).", "r²SCAN single point, 6 runs (28 atoms): from 11 s (4×4×4 k-mesh, light settings) to 32 s (4×4×4 k-mesh, spin-polarised, light settings) on 4 vCPUs, summing to 2.4 min.", "r²SCAN single point, 6 runs: from 10 s (28 atoms, 6×6×6 k-mesh) to 30 s (56 atoms, 32 k-points, spin-polarised, light settings) on 16 vCPUs, summing to 1.8 min.", "r²SCAN relaxation (28 atoms, 5×5×5 k-mesh, 5 steps): 12 s on 16 vCPUs (AMD EPYC).", "r²SCAN single point with band energies (28 atoms, 5×5×5 k-mesh, bands at 29 k-points): 11 s on 16 vCPUs (AMD EPYC).", "Together these used 44 vCPU-minutes."]}}